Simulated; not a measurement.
{"formula": "Cs2CrO4", "space_group": "Pnma", "property": "relaxed structure and ground state", "method": {"name": "PBE+U (U = 2.8 eV on Cr)", "program": "dft", "in_general": "The crystal is relaxed with density functional theory in a plane-wave PAW code, using PBE+U, with spin. That is PBE, a GGA functional, with Dudarev's U of 2.4 eV on V, 2.8 eV on Cr, 3.9 eV on Mn, 3.5 eV on Fe, 3.32 eV on Co, 6.2 eV on Ni, 4.38 eV on Mo and 6.2 eV on W. DFT starts from a learned potential's guess (PET-MAD or PET-OMat) where that lies near the starting structure, and from the starting structure too where the guess goes far. A few collinear magnetic orders are tried wherever a moment survives, and the relaxation keeps the starting symmetry unless such an order, or an order of the orbitals, lowers it. All this is at 0 K, for perfectly ordered crystals, without zero-point energy, spin–orbit coupling or long-range dispersion forces. Each U acts on the metal's d orbitals, made orthogonal to its neighbours' orbitals. The values are those that Wang et al. use (2021, Sci. Rep. 11, 15496), but we refitted V's, Cr's and Fe's to measured enthalpies, since theirs act on other orbitals and are too strong on these. With a U the d electrons can settle in several states. So where a magnetic ion's electrons have a choice of orbitals, or a magnet has little or no gap, the DFT code searches for the lowest state within the cell. Where its orbitals have less symmetry than the crystal, the atoms are free to follow.", "caveats": ["The reference energies of O₂, F₂, Cl₂ and each metal with a U, and most values of U, were fitted to measured formation enthalpies, which may have included this crystal's."]}, "structure": {"cell": {"a": 8.586, "b": 6.419, "c": 11.472}, "sites": [["Cs", "4c", 0.0092, 0.25, 0.1959], ["Cs", "4c", 0.3296, 0.25, 0.9154], ["Cr", "4c", 0.269, 0.25, 0.5804], ["O", "4c", 0.2073, 0.25, 0.4429], ["O", "4c", 0.4614, 0.25, 0.5833], ["O", "8d", 0.2025, 0.0382, 0.6468]], "relaxed_in": "PBE+U (U = 2.8 eV on Cr)", "starting_structure": "a measured one from the Crystallography Open Database", "before_relaxation": {"space_group": "Pnma", "cell": {"a": 8.363, "b": 6.226, "c": 11.135}, "sites": [["Cs", "4c", 0.019, 0.25, 0.2], ["Cs", "4c", 0.322, 0.25, 0.917], ["Cr", "4c", 0.242, 0.25, 0.583], ["O", "4c", 0.178, 0.25, 0.447], ["O", "4c", 0.433, 0.25, 0.583], ["O", "8d", 0.178, 0.039, 0.65]]}}, "values": {"volume_Å3_per_atom": 22.58, "density_g_per_cm3": 4.01, "formation_energy_eV_per_atom": -2.116, "band_gap_eV": 3.11, "least_direct_gap_eV": 3.11, "magnetic_order": "none"}, "measured": ["Measured at an unlisted temperature: a = 8.363 Å, b = 6.226 Å and c = 11.135 Å (Miller, Zeitschrift für Kristallographie, 1938; COD 1010443). Cells that old were often given in kX units, and so may be 0.2% too short. The relaxed volume is 9.1% larger. In the measured cell, the relaxed fractional coordinates put every atom within 0.25 Å of its measured place."], "notes_on_the_results": {"notes": ["Relaxed Cs₂CrO₄: space group Pnma, 28 atoms in the primitive cell, 22.58 Å³ per atom, 4.01 g/cm³", "Neighbours: Cs1 has 9 O at 3.04 to 3.47 Å. Cs2 has 10 O at 3.16 to 3.63 Å [1 more O at 3.97 Å]. Cr has 4 O (1 at 1.65 and 3 at 1.66 Å) [CrO₄ tetrahedron]. O1 has 1 Cr at 1.66 Å and 5 Cs at 3.04 to 3.63 Å. O2 has 1 Cr at 1.65 Å and 4 Cs (1 at 3.16, 1 at 3.23 and 2 at 3.47 Å). O3 has 1 Cr at 1.66 Å and 5 Cs at 3.14 to 3.55 Å. The shortest Cs–Cr distance is 3.77 Å.", "DFT ends in this structure both from the starting structure and from a learned potential's guess.", "Formation energy: −2.116 eV per atom, from bcc Cs (space group Im-3m), Cr's fitted energy and O₂'s fitted energy.", "Magnetism: no moments survive from a start with parallel spins.", "Occupations of the d shells' natural orbitals, out of 1 for each spin, with U = 2.8 eV on Cr: Cr, 0.45 × 3, 0.44 × 2 in both spins.", "Band gap (PBE+U): 3.11 eV, direct, at Γ. The valence bands are as high at a point near k = (0, 0.25, 0), to within 0.01 eV. Here k is in the reciprocal axes of the conventional cell."]}, "run_times": {"this_calculation": ["The learned potential PET-OMat, first guess at the structure, which DFT may not use (28 atoms): 9 s on 4 vCPUs (AMD EPYC).", "PBE+U single point, 3 runs (28 atoms): from 52 s (72 k-points) to 65 s (16 k-points, spin-polarised) on 4 vCPUs (AMD EPYC), summing to 3.0 min.", "PBE+U relaxation, 2 runs (28 atoms, 6 steps): 63 s (12 k-points) and 75 s (18 k-points) on 4 vCPUs (AMD EPYC).", "PBE+U single point with band energies, 2 runs (28 atoms, 72 k-points): 9 s (bands at 22 k-points) and 14 s (bands at 55 k-points) on 16 vCPUs (AMD EPYC).", "Together these used 28 vCPU-minutes."]}}